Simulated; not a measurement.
{"formula": "La2Rh5Cu2In", "space_group": "P4/mbm", "property": "relaxed structure and formation energy", "method": {"name": "r²SCAN", "program": "dft", "known_error": "On alloys and other crystals with few anions or none in our tests, it missed measured formation enthalpies by 0.05 eV per atom and volumes by 1.5% on average. Its competing phases and elements may have used any of our builds. Put on one zero, their energies agreed within 0.13 meV per atom in nine of ten, but about one magnetic run in fifty ended in another state."}, "notes": ["A learned potential took the relaxation's first steps, and DFT finished it. No distortion of lower symmetry was looked for, except any that an order of spins or orbitals brings, so the crystal may be unstable against one.", "The hull is built from a list of measured and predicted phases of these elements, in the same method. Most of those were relaxed by a learned potential and then loosely by DFT, which in a few left the potential's cell as it was.", "In our tests the cohesive energies of 22 transition metals missed by 0.4 eV per atom on average, and a compound carries its elements' errors in proportion.", "The states at the Fermi level are averaged over about 0.1 eV.", "A label such as Rh1 counts that element's sites, in the structure's order.", "The formation energy is relative to double hcp La, fcc Rh, fcc Cu and tetragonal In.", "Our list of phases has no other structure of this formula, so none was compared."], "values": {"formation_energy_eV_per_atom": -0.475, "energy_above_hull_meV_per_atom": 66, "cohesive_energy_eV_per_atom": 5.0, "band_gap_eV": 0.0, "states_at_fermi_level_per_eV_per_atom": 0.77, "unenhanced_sommerfeld_coefficient_mJ_per_K2_per_mol_of_atoms": 1.81, "density_g_per_cm3": 9.88, "volume_Å3_per_atom": 17.38, "magnetic_order": "none", "dimensions_of_bonding": 3, "is_polar": false, "nearest_neighbours_Å": {"Rh–Cu": 2.51, "La–Cu": 2.73, "Rh–In": 2.85}, "neighbours": {"La": "3 Cu (1 at 2.73 and 2 at 2.87 Å), 10 Rh (2 at 3.07, 4 at 3.10 and 4 at 3.21 Å), 2 In at 3.49 Å and 2 La at 3.86 Å", "Rh1": "4 Cu at 2.51 Å, 4 Rh at 2.82 Å and 4 La at 3.07 Å", "Rh2": "2 Cu at 2.57 Å (98° apart), 4 Rh (1 at 2.82, 1 at 2.96 and 2 at 2.97 Å), 2 In at 2.85 Å and 4 La (2 at 3.10 and 2 at 3.21 Å)", "Cu": "6 Rh (2 at 2.51 and 4 at 2.57 Å) and 3 La (1 at 2.73 and 2 at 2.87 Å)", "In": "8 Rh at 2.85 Å and 4 La at 3.49 Å"}, "shortest_distances_of_other_pairs_Å": {"Cu–Cu": 3.19, "Cu–In": 3.79, "In–In": 3.86}, "lowest_mixture_of_other_formulas": [{"formula": "LaRh2", "space_group": "Fd-3m", "share_of_atoms": 0.6, "formation_energy_eV_per_atom": -0.731, "structure_is_from": "the Materials Project"}, {"formula": "RhIn", "space_group": "Pm-3m", "share_of_atoms": 0.2, "formation_energy_eV_per_atom": -0.515, "structure_is_from": "the Materials Project"}, {"formula": "Cu", "share_of_atoms": 0.2}], "energy_above_that_mixture_meV_per_atom": 66}, "structure": {"cell": {"a": 9.485, "c": 3.864}, "sites": [["La", "4g", 0.1777, 0.6777, 0], ["Rh", "2c", 0, 0.5, 0.5], ["Rh", "8j", 0.0685, 0.2105, 0.5], ["Cu", "4g", 0.3811, 0.8811, 0], ["In", "2a", 0, 0, 0]], "relaxed_in": "r²SCAN", "before_relaxation": {"source": "a calculated one from the Alexandria database", "space_group": "P4/mbm", "cell": {"a": 9.583, "c": 3.891}, "sites": [["La", "4g", 0.1772, 0.6772, 0], ["Rh", "2c", 0, 0.5, 0.5], ["Rh", "8j", 0.0687, 0.2099, 0.5], ["Cu", "4g", 0.3808, 0.8808, 0], ["In", "2a", 0, 0, 0]]}}, "notes_on_the_results": {"notes": ["No lower state came from starting with parallel or opposed spins."]}, "run_times": {"relaxation_and_ground_state": ["The learned potential PET-MAD, first guess at the structure, which DFT may not use (20 atoms): 18 s on 4 vCPUs (AMD EPYC).", "r²SCAN single point, 7 runs (20 atoms): from 18 s (90 k-points, light settings) to 82 s (90 k-points, spin-polarised, light settings) on 4 vCPUs (Intel Xeon), summing to 4.9 min.", "r²SCAN single point, 6 runs: from 16 s (20 atoms, 90 k-points, spin-polarised, light settings) to 45 s (40 atoms, 54 k-points, spin-polarised, light settings) on 16 vCPUs (Intel Xeon), summing to 2.8 min.", "r²SCAN relaxation (20 atoms, 108 k-points, 5 steps): 19 s on 16 vCPUs (Intel Xeon).", "r²SCAN single point with band energies (20 atoms, 126 k-points, bands at 96 k-points): 22 s on 16 vCPUs (Intel Xeon).", "Together these used 77 vCPU-minutes."]}}